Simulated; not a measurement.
{"step": "Zr(C2H5)F3* → Zr(C2H4)F3* + H*", "face": "D0₂₃-ZrAl₃(110)", "about": "Part of a network of reactions for the thermal atomic layer deposition of ZrAl3 on itself. The slab was cut from the crystal at rev-vdW-DF2's lattice (a = 4.007, c = 17.296 Å), and is 8.6 Å thick, with its lowest 57% of atoms held and Al outermost. In rev-vdW-DF2 it had the lowest surface energy of 26 endings of 5 low-index faces that aren't polar, each in its smallest cell, at chemical potentials midway between those of the film's equilibria with its two neighbouring solids. In rev-vdW-DF2's tests of this slab with Cl, CO and an adatom, a finer k-mesh than the energies' moved an energy of adsorption by up to 0.03 eV (1.9%), a wider cell (where the site was the same) by 0.01 eV (0.7%), and more held layers by 0.05 eV (3.6%), where the percentages are of those energies' mean size. The film is taken to be this form of the crystal, though it may grow in another, or be amorphous.", "method": "Plane-wave PAW DFT in our DFT code. rev-vdW-DF2 made the structures and vibrations, from starts that learned potentials proposed, and r²SCAN+rVV10, optB88-vdW and RPBE are single points on those structures. optB88-vdW is close kin to rev-vdW-DF2, so their agreement shows little, and RPBE has no dispersion, so it binds large fragments too weakly. A star marks what is adsorbed. Each fragment is alone in its cell on a clean face, where a film that grows is crowded and rough. Energies are electronic, with no zero-point energy unless they say so. The slab is Al66Zr18, with its lowest 48 atoms held, in a cell of 1.47 nm² by 25 Å, with a dipole correction. Its k-mesh is 2×2 shifted for structures and 3×3 shifted for energies, which are extrapolated from a Gaussian smearing of 0.2 eV. Each energy had a search for lower electronic states. rev-vdW-DF2's also tested for a magnet, and the other methods have spin only where it found one. Wavenumbers are with the slab held still, so by the reduced mass the stretch of a bond to one of its atoms is too low, by up to about half where that atom is much the lighter. Reactants and products are each at their lowest found, and apart, from runs that aren't among those timed here. Atoms count as bonded within 1.22 times the sum of their covalent radii plus 0.1 Å, and hollows of different stacking aren't told apart.", "search": "The learned potential PET-MAD began 18 scans and 40 guesses with the bonds half made, and refined the lowest, which it also tried at 24 other places. Another learned potential climbed from 32 copies of the lowest tops. DFT tried 4 of the lowest paths, and a lower one may exist. Moves between sites and conformers are taken to be faster than the step. One calculator jumped between all these structures, which is the likely cause of any warning on its trajectory's energy.", "known_errors": ["Against 15 barriers of small molecules on Ru, Rh, Ir and NiAl, derived from measurements (three are those of functionals that match molecular beams, one of them RPBE), the mean absolute error was 0.41 eV (46% of the mean size) in rev-vdW-DF2, 0.50 (55%) in r²SCAN+rVV10, 0.35 (39%) in optB88-vdW and 0.16 (18%) in RPBE. On average rev-vdW-DF2 put the 7 from the gas 0.56 eV (77%) too low, the 5 splittings on the surface 0.29 eV (31%) too low and the 3 recombinations 0.28 eV (22%) too high. In rev-vdW-DF2, 29 differences between them of over 0.2 eV (0.87 on average) were 58% off, and 86% had the right sign. So rev-vdW-DF2 missed our pass mark (0.2 eV and 25%, with differences under 50% off and 85% right in sign). RPBE met it. Trends between faces are barely tested. No measured case had a halogen, a precursor or a large ligand, or was on Mo or a silicide.", "In all 26 whole reactions that were checked against tabulated enthalpies (of metal halides, carbonyls and RuO₄), all four methods put the way from the gaseous precursor to the film too far uphill, by a mean 1.6 to 1.9 eV a molecule (47% to 57% of the mean size). Their spread doesn't show this error, and how it's shared among the steps is unknown.", "A random 162 steps were searched again on PET-MAD alone, about three times as hard and from another seed. In rev-vdW-DF2 its top was over 0.1 eV lower (about 14% of a typical barrier) in 24, and that much higher in 11. Only 10 of the lower ones were converged saddles that lead to the products, and those were at most 0.5 eV lower.", "As a test of the program alone, VASP made r²SCAN+rVV10 single points on the same structures for 1099 steps of smaller fragments without spin. Its barriers differed from our DFT code's by a mean 0.004 eV (0.6% of their mean size), and by at most 0.03."], "outcome": "The top is a saddle that was converged on DFT's forces, with a negative curvature along its mode. DFT relaxations from its two sides gave the structures before and after it. Those could stop at 0.05 eV/Å, so either may be a shelf and no true minimum.", "top_above_the_reactants_eV": {"rev-vdW-DF2": 0.58, "r²SCAN+rVV10": 0.58, "optB88-vdW": 0.57, "RPBE": 0.46, "range": "0.12 eV, 22% of their mean size (0.01 eV without RPBE)"}, "reaction_energy_eV": {"rev-vdW-DF2": 0.05, "r²SCAN+rVV10": 0.08, "optB88-vdW": 0.04, "RPBE": 0.13, "range": "0.09 eV, of values near zero (0.04 eV without RPBE)", "signs": "agree"}, "rates": {"about": "By transition-state theory, at kT/h over the highest in free energy of the top and the two sides, with no tunnelling, diffusion or count of equivalent paths. Where two fragments meet, a constant is per site, and is to be multiplied by both coverages. The adsorbate's atoms vibrate harmonically on a rigid slab, with imaginary modes and those under 50 cm⁻¹ raised to that, which understates the entropy of what is loosely bound.", "°C": [200, 300, 400], "forward": {"rev-vdW-DF2_zero_point_change_to_the_top_eV": -0.12, "rev-vdW-DF2_prefactor_over_the_top_at_300_°C_per_s": "5.6e+12", "log10_rate_constant_per_s": {"rev-vdW-DF2": [7.9, 8.8, 9.4], "r²SCAN+rVV10": [7.8, 8.7, 9.4], "optB88-vdW": [7.9, 8.8, 9.4], "RPBE": [9.1, 9.7, 10.2], "range": [1.3, 1.0, 0.8], "range_without_RPBE": [0.1, 0.1, 0.0]}}, "backward": {"rev-vdW-DF2_zero_point_change_to_the_top_eV": 0.04, "rev-vdW-DF2_prefactor_over_the_top_at_300_°C_per_s": "3.6e+13", "log10_rate_constant_per_s": {"rev-vdW-DF2": [7.4, 8.6, 9.3], "r²SCAN+rVV10": [7.7, 8.8, 9.5], "optB88-vdW": [7.4, 8.5, 9.3], "RPBE": [9.5, 10.3, 10.8], "range": [2.1, 1.8, 1.5], "range_without_RPBE": [0.3, 0.3, 0.2]}}}, "in_rev-vdW-DF2": {"apart": {"Zr(C2H5)F3*": "Zr to 4 Al and 1 Zr; C to 1 Al; F to 1 Al (×3)", "Zr(C2H4)F3*": "Zr to 4 Al and 1 Zr; C to 1 Al (×2); F to 1 Al (×3)", "H*": "H to 2 Al"}, "along_the_path": {"before": {"eV_against_the_top_on_the_structures_mesh": -0.15, "parting_C5–H8_Å": 1.2, "bonded": "Zr to 4 Al and 1 Zr; F to 1 Al (×3)"}, "top": {"eV_against_the_top_on_the_structures_mesh": 0.0, "parting_C5–H8_Å": 1.6, "bonded": "Zr to 4 Al and 1 Zr; H to 1 Al; F to 1 Al (×3)"}, "after": {"eV_against_the_top_on_the_structures_mesh": -0.09, "parting_C5–H8_Å": 2.25, "bonded": "Zr to 4 Al and 1 Zr; H to 1 Al; F to 1 Al (×3)"}}, "at_the_top": {"bonds_to_the_slab_Å": {"Zr1–Zr(s)": [3.01], "Zr1–Al(s)": [3.04, 3.05, 3.05, 3.06], "H8–Al(s)": [1.93], "F9–Al(s)": [1.91], "F10–Al(s)": [1.9], "F11–Al(s)": [1.88]}, "own_bonds_Å": {"Zr1–C2": 2.37, "Zr1–C5": 2.62, "C2–C5": 1.41, "Zr1–H8": 2.02, "Zr1–F9": 2.12, "Zr1–F10": 2.14, "Zr1–F11": 2.14}, "bader_charge_e": "not given, as its basins were doubtful", "work_function_eV": {"clean": 4.21, "with_it": 3.94}, "d_band_centre_of_the_bonded_atoms_when_clean_eV": 1.24, "largest_move_of_a_slab_atom_Å": 0.18, "wavenumbers_cm-1": "571i 70 82 108 118 130 142 151 162 172 283 294 328 350 383 388 403 435 489 720 802 819 1046 1094 1211 1220 1394 1401 1473 3025 3031 3099 3126", "structure_Å": "Zr1 0.00 0.00 1.51; C2 -0.52 -0.23 3.81; H3 -0.03 -1.17 4.06; H4 -0.11 0.67 4.27; C5 -1.84 -0.23 3.35; H6 -2.48 0.65 3.52; H7 -2.39 -1.17 3.27; H8 -2.00 0.00 1.77; F9 -0.24 2.08 1.86; F10 2.13 -0.15 1.68; F11 0.09 -2.13 1.63; Zr(s) -0.16 0.11 -1.50; Al(s) -0.66 2.61 0.08; Al(s) -2.61 0.52 0.01; Al(s) 2.51 -0.39 -0.16; Al(s) 0.38 -2.52 -0.18"}}, "run_times": ["a search for a fragment's poses with the learned potential PET-MAD (95 atoms): 866 s on 16 vCPUs (AMD EPYC).", "a search for a step's saddles with the learned potential PET-MAD (95 atoms): 998 s on 16 vCPUs (AMD EPYC).", "rev-vdW-DF2 search for a saddle and its ends in our DFT code, with the learned potential PET-MAD choosing the steps, 2 runs (95 atoms): 328 to 723 s each on 16 vCPUs (AMD EPYC).", "rev-vdW-DF2 relaxation of a slab in our DFT code (84 atoms): 34 s on 16 vCPUs (Intel Xeon).", "rev-vdW-DF2 single point on a slab in our DFT code, with a search for lower electronic states, 3 runs (84 to 95 atoms): 63 to 272 s each on 16 vCPUs (AMD EPYC, Intel Xeon).", "r²SCAN+rVV10 single point on a slab in our DFT code, with a search for lower electronic states, 2 runs (84 to 95 atoms): 99 to 111 s each on 16 vCPUs (AMD EPYC).", "optB88-vdW single point on a slab in our DFT code, with a search for lower electronic states, 2 runs (84 to 95 atoms): 56 to 90 s each on 16 vCPUs (AMD EPYC).", "RPBE single point on a slab in our DFT code, with a search for lower electronic states, 2 runs (84 to 95 atoms): 28 to 31 s each on 16 vCPUs (AMD EPYC).", "searches for saddles and their ends with a learned potential, and not DFT (95 atoms): 14 s on one shared H100.", "rev-vdW-DF2 force constants of an adsorbate by finite differences in our DFT code, 2 runs (95 atoms): 359 to 495 s each on 16 vCPUs (AMD EPYC)."]}